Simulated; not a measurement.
{"formula": "Ca3IrIn3Ge2", "space_group": "P-62m", "property": "optical response and colour of a metal", "method": {"name": "r²SCAN", "program": "dft", "known_error": "In our tests on 21 metals, its reflectance near 633 nm missed the measured one by 4 percentage points in the median, but by 19 to 28 in copper, TiN and AuAl₂, and in an earlier test by 38 in VN."}, "notes": ["The spectrum is that of independent particles, without local fields or spin–orbit coupling. The free electrons' damping isn't calculated, but taken as 0.1 eV. The transitions between bands are smeared by 0.1 eV, and their lifetimes, which would smooth peaks and dips, are left out.", "A reflectance is a flat surface's at normal incidence, and the colour is that of its mirror reflection in daylight. They and ε are means over polarisations. The film is free-standing and has that mean ε, and the sunlight is AM1.5G. The sphere is far smaller than the wavelength, and a value for a range is a mean over photon energy. The dip is the lowest clear local minimum from 390 to 750 nm, and its place is only rough.", "The lowest plasmon is taken as the first energy at which ε₁ rises through zero with an ε₂ under 2, or under 5 if that zero is sharp. The strongest peak of energy loss can lie far higher. Over 8 eV ε₁ often grazes zero, so the plasmon can be many eV wide, and another zero could have counted. Its energy hasn't been tested against measurement."], "structure": {"cell": {"a": 7.333, "c": 4.397}, "sites": [["Ca", "3f", 0.413, 0, 0], ["Ir", "1a", 0, 0, 0], ["In", "3g", 0.7577, 0, 0.5], ["Ge", "2d", "1/3", "2/3", 0.5]], "relaxed_in": "r²SCAN", "starting_structure": "a calculated one from the Alexandria database"}, "values": {"unscreened_plasma_energy_of_free_electrons_eV": 3.43, "least_unscreened_plasma_energy_over_polarisations_eV": 3.24, "polarisation_of_plasmon_and_onset": "none, as they are those of the mean ε", "lowest_plasmon_eV": 12.95, "interband_onset_eV": null, "reflectance_percent": {"450 nm": 50, "550 nm": 52, "633 nm": 49, "650 nm": 49}, "permittivity_at_633_nm": {"ε1": 6.1, "ε2": 20}, "dip_in_reflectance": {"wavelength_nm": 420, "reflectance_percent": 43}, "interband_ε2": {"0.5 eV": 9.5, "0.75 eV": 9.8, "1 eV": 21, "1.25 eV": 21, "1.5 eV": 22, "2 eV": 20, "3 eV": 13, "5 eV": 6.1}, "colour_CIELAB": {"L*": 77, "a*": -4, "b*": 2, "C*": 4}, "sunlight_absorbed_by_an_opaque_piece_percent": 49, "daylight_through_a_10_nm_film_percent": 24, "width_of_hyperbolic_range_eV": 0.0, "absorption_of_a_small_sphere_in_water_um2_per_um3": {"400 to 700 nm": 15, "700 to 1350 nm": 4.9}, "mean_interband_ε2_from_800_to_2500_nm": 17}, "ground_state": {"method": "r²SCAN", "program": "dft", "energy_above_hull_meV_per_atom": 34, "magnetic_order": "none"}, "notes_on_the_results": {"notes": ["The free electrons' plasma energy is 3.43 eV (3.5 across c and 3.2 along c). The mean ε₁ first rises through zero at 0.69 eV, but with an ε₂ of 12 that is too damped to count as a plasmon. The lowest zero that is sharp, or has little loss, is the plasmon at 12.95 eV.", "Up to 8 eV, the mean ε₂ of the transitions between bands has a local peak of 23 at 1.6 eV. It is already over 1 at 0.3 eV, the lowest energy that is looked at, so no onset is given. A clear window, in which it stays under 1 just above the plasmon, is looked for only where the plasmon lies under 5 eV.", "At 633 nm, by axis, ε is 6.4 + 15i across c and 5.3 + 30i along c. Depending on the polarisation, it reflects 44% across c and 57% along c, a contrast of 13 points.", "Between 0.5 and 5 eV, a small sphere of it in water absorbs with its most prominent peak at 2.76 eV, where its cross-section for each volume is 26 μm² per μm³ and ε is −1.1 + 5.7i for the polarisation that absorbs most. By 5 eV that cross-section has risen further, to 82. The sphere's plasmon needs ε₁ near −3.5 and a small ε₂.", "From 2.82 eV to 4.30 eV, ε₁ is negative for one polarisation and positive for another, and that is the widest of several such stretches. But to count as hyperbolic it has to be larger in size than ε₂ in both, and no such range is 0.05 eV wide. Within that stretch it comes nearest at 3.75 eV, where ε is −4.0 + 12i across c and 3.8 + 11i along c."]}, "run_times": {"this_property": ["r²SCAN single point with independent-particle optics (9 atoms, 360 k-points, 136 bands, k·p interpolation between the k-points): 93 s on 4 vCPUs (AMD EPYC)."]}}